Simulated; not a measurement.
{"property": "hyperfine couplings of a paramagnetic defect, as ESR and ENDOR would see them", "host": "zinc-blende GaAs", "formula": "GaAs", "defect": "Rh on a site of Ga", "symbol": "Rh_Ga", "charge": 1, "spin_S": "1/2", "method": "Every coupling is calculated by DFT, and not measured, in the plane-wave PAW program VASP 6.6.1 (a patched build), with the tensors as in Szász, Hornos, Marsman and Gali (Phys. Rev. B 88, 075202). Each is under its method's name: the screened hybrid HSE06; DD-PBE0, an unscreened hybrid with a share of 1/ε∞ = 0.086 of exact exchange (with ε∞ from r²SCAN in our DFT code); the meta-GGA r²SCAN; or the GGA PBEsol. With less exact exchange a trapped carrier tends to spread further. The cell has 216 sites, on r²SCAN's lattice from our DFT code, with one mean-value k-point, a cutoff of 400 eV and the PAW files As_GW, Ga_GW and Rh_sv_GW. The starting structure and the spin came from an earlier search over sites, shapes and spins, in r²SCAN and HSE06 in our DFT code. HSE06 relaxed it at that spin, aiming at forces under 0.05 eV/Å. Each method was then made self-consistent at that one structure and spin, from HSE06's orbitals. To show the one k-point's error, which is probably smaller in the hybrids, PBEsol was also run on a 2×2×2 Monkhorst–Pack mesh. The contact term includes VASP's perturbative term for the core's polarisation at Rh, which VASP finds with a GGA's potential in every method. It leaves out the frozen core's polarisation at As and Ga. No quadrupole coupling is given for Ga, as the field gradient there depends too much on the PAW file or on spin–orbit coupling. The calculation is scalar-relativistic, with no spin–orbit coupling, and so has no g shift and no orbital term. It has no vibrations either. Nuclear spins, moments and abundances are from EasySpin's table, after Stone (IAEA INDC(NDS)-0658 and 0650).", "lab_check": "For transition-metal guests' own nuclei, the method missed its check against 28 measured couplings: HSE06's median error in a coupling's size was 39%, with 8 within 30%. DD-PBE0's was 39%, r²SCAN's 51% and PBEsol's 48%. Even the 16 d³ and d⁵ ions of V to Fe, which have little orbital moment, were all too small in size in HSE06, by 30 to 57%. The 5 d⁷ and d⁸ ions of Co, Ni and Cu, whose orbital term is left out, were all too large, by 15 to 216%. For nuclei other than transition-metal guests' own, the method passed its check against 73 measured couplings of 45 centres: HSE06's median error in a coupling's size was 7%, with 65 within 30%. DD-PBE0's was 7%, r²SCAN's 10% and PBEsol's 19%. HSE06's median error in 16 measured quadrupole couplings' sizes was 8%, and 58 of 71 centres had the point group of their source's model. Signs weren't checked, and many of the measured values were read from abstracts or from others' tables. Another 8 measured centres have no finished calculation.", "known_error": "In tests in HSE06 on a few centres, the largest coupling of the atom with the most spin changed by up to 7% in a cell twice as large (5 centres, in SiC, AlN, Si₃N₄ and HfO₂), by up to 3% with a higher cutoff and finer grids (9 centres), and by under 1% when relaxed further (10). In the first two of those tests, weaker couplings changed by up to 11% and 6%. All of those were at the Γ point. For five more centres in smaller cells of InGaZnO₄, In₂O₃ and ZnO, three of them at a mean-value point, the higher cutoff and finer grids changed none by over 4%. In narrower gaps the spin reaches further, and the errors are larger: for Se⁺ in Si, in PBEsol, 512 sites on a mesh changed the nearest Si's coupling by about 20%, and a weaker one by over a factor of two. Each PAW file was tested on a few small radicals or free ions, against all-electron X2C in PySCF in the same functional, with the coupling's operator by our own code. Each isotope below has VASP's error in a for the worst test with s-like spin, and for the worst with pure p or d spin, whose a comes from polarisation alone, where there was such a test. Those errors are percentages of the all-electron HSE06 value, and a positive one lies on the side away from zero. With p or d spin, much of r²SCAN's and PBEsol's difference from HSE06 in a is this error in the core's treatment, so b and the atoms' spins compare the functionals more fairly. The field gradients weren't tested in that way. Quadrupole couplings of B, Zn, Ga, Ge and In may be somewhat off. Searching 47 defects again, with three times the random moves, found a state that was over 0.1 eV lower at 5 of their 154 stable charges (3%), all in oxides.", "definitions": "Couplings are for H = S·A·I, with the state's whole spin S, and include the sign of the isotope's magnetic moment. The isotropic part a is the contact term. The axial part b is half of the dipolar principal value of largest size, so an axial tensor has a + 2b along its axis and a − b across it. At g = 2, 28.0 MHz splits a line by 1 mT. Vzz is the electric field gradient's principal value of largest size, and η is |Vxx − Vyy|/|Vzz|. In the methods other than HSE06, b and Vzz are from the principal values whose axes lie nearest to HSE06's. An atom's spin is the net spin, in electrons, of all the space that is nearer to it than to any other atom, so a vacancy's is shared among its neighbours. The parts by angular momentum are those within its PAW sphere, which misses much of a diffuse orbital and can take in some of a neighbour's. Places are in Å from the defect's middle. They and the axes are in the Cartesian frame of the primitive cell below. A small v is a vacancy.", "notes": ["In PBEsol the largest coupling of the atom with the most spin differs between the one k-point and the mesh by 31% of the larger, so the other methods' values may be rough too.", "Spin lies in the d shell of Rh. Except in high-spin d⁵ and octahedral d³, the missing orbital term can change its couplings by up to a factor of three, or even their sign."], "structure_in_HSE06": {"in_words": "One Rh lies on a 4-fold site of Ga, with 4 As at 2.37 to 2.41 Å.", "atoms_as_element_x_y_z_spin": ["Rh 0.00 0.00 0.00 0.46", "As 1.41 1.29 1.41 0.02", "As 1.41 -1.41 -1.29 0.02", "As -1.29 -1.41 1.41 0.02", "As -1.39 1.39 -1.39 0.20"]}, "spin_on_all_atoms_by_element": {"HSE06": {"As": 0.37, "Ga": 0.17, "Rh": 0.46}, "DD-PBE0": {"As": 0.4, "Ga": 0.2, "Rh": 0.4}, "r²SCAN": {"As": 0.38, "Ga": 0.19, "Rh": 0.43}, "PBEsol": {"As": 0.42, "Ga": 0.22, "Rh": 0.36}, "PBEsol on the mesh": {"As": 0.41, "Ga": 0.22, "Rh": 0.38}}, "isotopes": {"¹⁰³Rh": {"I": "1/2", "γ/2π_MHz/T": -1.348, "natural_abundance_percent": 100.0, "tests_on_radicals": {"with pure d spin": {"all_electron_a_in_HSE06_MHz": 95.3, "VASP's_error_percent": {"HSE06": 2, "r²SCAN": 7, "PBEsol": 1}}}}, "⁷⁵As": {"I": "3/2", "γ/2π_MHz/T": 7.315, "Q_barn": 0.314, "natural_abundance_percent": 100.0, "tests_on_radicals": {"with s-like spin": {"all_electron_a_in_HSE06_MHz": 1127, "VASP's_error_percent": {"HSE06": 2, "r²SCAN": -3, "PBEsol": 3}}, "with pure p spin": {"all_electron_a_in_HSE06_MHz": -25.0, "VASP's_error_percent": {"HSE06": 43, "r²SCAN": 218, "PBEsol": -30}}, "VASP's_error_in_b_in_HSE06_percent": 1}}, "⁶⁹Ga": {"I": "3/2", "γ/2π_MHz/T": 10.248, "Q_barn": 0.171, "natural_abundance_percent": 60.108, "tests_on_radicals": {"with s-like spin": {"all_electron_a_in_HSE06_MHz": 1783, "VASP's_error_percent": {"HSE06": 1, "r²SCAN": -4, "PBEsol": 1}}, "with pure p spin": {"all_electron_a_in_HSE06_MHz": -310, "VASP's_error_percent": {"HSE06": 6, "r²SCAN": 39, "PBEsol": 2}}, "VASP's_error_in_b_in_HSE06_percent": 3}}}, "about_the_shells": "No symmetry was imposed on the runs. The approximate point group has those of the crystal's operations that keep the nearby atoms within 0.07 Å (0.2 Å in a flexible network, if its bonds match), and the main spins and their couplings within 15%, in HSE06 or on a mesh if one was run. Spins and tensors are averaged over it, since the supercell and its k-point often have less symmetry than the defect. Where they split like nuclei by more than that, the group found is too low. A shell is the nuclei of one element that lie about as far from the defect's middle and whose principal values match within about 5% of the largest, by symmetry or by chance. Its values are their mean, and its place, neighbours and axis are those of one of them. Only the defect's own atoms, those with the most spin and the most strongly coupled are given, and none that lies nearly as close to the defect's image in the next cell. The values are for one frozen structure, whose spin can be gathered on fewer atoms than ESR finds. A real centre that hops or tunnels between like distortions shows their average, and one on another of the host's sites may differ.", "approximate_point_group": "C3v", "shells": [{"nucleus": "¹⁰³Rh", "count": 1, "role": "the defect's own and the one with the most spin in HSE06", "place_Å": "0.00 0.00 0.00", "neighbours": "4 As at 2.37 to 2.41 Å", "spin_on_each_atom": {"HSE06": 0.46, "DD-PBE0": 0.403, "r²SCAN": 0.435, "PBEsol": 0.361, "PBEsol on the mesh": 0.377}, "spin_in_its_sphere_in_HSE06": {"s": 0.001, "p": 0.028, "d": 0.353}, "isotropic_a_MHz": {"HSE06": 21.6, "DD-PBE0": 13.8, "r²SCAN": 22.1, "PBEsol": 6.78, "PBEsol on the mesh": 8.1}, "core's_part_of_a_in_HSE06_MHz": 7.56, "axial_b_MHz": {"HSE06": -18.1, "DD-PBE0": -16.5, "r²SCAN": -16.0, "PBEsol": -15.0, "PBEsol on the mesh": -6.92}, "principal_values_in_HSE06_MHz": [39.7, 39.7, -14.6], "axis_of_b_in_HSE06": "0.58 -0.58 0.58"}, {"nucleus": "⁷⁵As", "count": 1, "caution": "Some of these results are doubtful; see the notes after them.", "place_Å": "-1.39 1.39 -1.39", "from_the_nearest_atom_with_the_most_spin_Å": 2.41, "neighbours": "1 Rh at 2.41 Å and 3 Ga at 2.47 Å", "spin_on_each_atom": {"HSE06": 0.199, "DD-PBE0": 0.184, "r²SCAN": 0.189, "PBEsol": 0.166, "PBEsol on the mesh": 0.11}, "spin_in_its_sphere_in_HSE06": {"s": 0.012, "p": 0.092}, "isotropic_a_MHz": {"HSE06": 239, "DD-PBE0": 203, "r²SCAN": 228, "PBEsol": 189, "PBEsol on the mesh": 109}, "axial_b_MHz": {"HSE06": 63.5, "DD-PBE0": 58.0, "r²SCAN": 59.9, "PBEsol": 51.8, "PBEsol on the mesh": 32.9}, "principal_values_in_HSE06_MHz": [366, 176, 176], "axis_of_b_in_HSE06": "0.58 -0.58 0.58", "quadrupole_coupling_eQVzz/h_MHz": {"HSE06": -17.9, "DD-PBE0": -18.4, "r²SCAN": -21.1, "PBEsol": -18.8, "PBEsol on the mesh": -2.28}, "η_in_HSE06": 0.0, "notes_on_the_results": {"caution": ["Between the one k-point and the mesh, PBEsol differs by over a third in this shell's largest hyperfine coupling and quadrupole coupling, so every method is rough there."]}}, {"nucleus": "⁶⁹Ga", "count": 3, "caution": "Some of these results are doubtful; see the notes after them.", "place_Å": "2.88 -2.87 0.06", "from_the_nearest_atom_with_the_most_spin_Å": 4.07, "neighbours": "4 As at 2.44 to 2.47 Å", "spin_on_each_atom": {"HSE06": 0.027, "DD-PBE0": 0.028, "r²SCAN": 0.029, "PBEsol": 0.028, "PBEsol on the mesh": 0.019}, "spin_in_its_sphere_in_HSE06": {"s": 0.007, "p": 0.017, "d": 0.003}, "isotropic_a_MHz": {"HSE06": 99.7, "DD-PBE0": 114, "r²SCAN": 116, "PBEsol": 129, "PBEsol on the mesh": 68.9}, "axial_b_MHz": {"HSE06": 7.91, "DD-PBE0": 7.48, "r²SCAN": 8.21, "PBEsol": 6.88, "PBEsol on the mesh": 4.68}, "principal_values_in_HSE06_MHz": [116, 92.4, 91.2], "axis_of_b_in_HSE06": "0.53 -0.53 0.66", "notes_on_the_results": {"caution": ["Between the one k-point and the mesh, PBEsol differs by over a third in this shell's largest hyperfine coupling, so every method is rough there."]}}, {"nucleus": "⁷⁵As", "count": 3, "caution": "Some of these results are doubtful; see the notes after them.", "place_Å": "-4.23 1.40 -4.24", "from_the_nearest_atom_with_the_most_spin_Å": 6.15, "neighbours": "4 Ga at 2.45 Å", "spin_on_each_atom": {"HSE06": 0.019, "DD-PBE0": 0.019, "r²SCAN": 0.019, "PBEsol": 0.02, "PBEsol on the mesh": 0.014}, "spin_in_its_sphere_in_HSE06": {"s": 0.002, "p": 0.009}, "isotropic_a_MHz": {"HSE06": 42.2, "DD-PBE0": 45.4, "r²SCAN": 47.4, "PBEsol": 50.9, "PBEsol on the mesh": 32.3}, "axial_b_MHz": {"HSE06": 6.62, "DD-PBE0": 6.61, "r²SCAN": 6.83, "PBEsol": 6.46, "PBEsol on the mesh": 4.76}, "principal_values_in_HSE06_MHz": [55.4, 36.0, 35.0], "axis_of_b_in_HSE06": "0.61 -0.50 0.61", "quadrupole_coupling_eQVzz/h_MHz": {"HSE06": 12.8, "DD-PBE0": 13.2, "r²SCAN": 12.3, "PBEsol": 13.6, "PBEsol on the mesh": 14.0}, "η_in_HSE06": 0.01, "notes_on_the_results": {"caution": ["Between the one k-point and the mesh, PBEsol differs by over a third in this shell's largest hyperfine coupling, so every method is rough there."]}}, {"nucleus": "⁷⁵As", "count": 3, "caution": "Some of these results are doubtful; see the notes after them.", "place_Å": "4.28 1.39 4.27", "from_the_nearest_atom_with_the_most_spin_Å": 6.2, "neighbours": "4 Ga at 2.45 to 2.46 Å", "spin_on_each_atom": {"HSE06": 0.014, "DD-PBE0": 0.015, "r²SCAN": 0.015, "PBEsol": 0.016, "PBEsol on the mesh": 0.011}, "spin_in_its_sphere_in_HSE06": {"s": 0.001, "p": 0.007}, "isotropic_a_MHz": {"HSE06": 30.8, "DD-PBE0": 35.5, "r²SCAN": 37.5, "PBEsol": 42.1, "PBEsol on the mesh": 29.9}, "axial_b_MHz": {"HSE06": 4.72, "DD-PBE0": 4.9, "r²SCAN": 5.14, "PBEsol": 4.83, "PBEsol on the mesh": 3.77}, "principal_values_in_HSE06_MHz": [40.2, 26.5, 25.7], "axis_of_b_in_HSE06": "0.62 0.48 0.62", "quadrupole_coupling_eQVzz/h_MHz": {"HSE06": 13.3, "DD-PBE0": 12.2, "r²SCAN": 12.2, "PBEsol": 11.2, "PBEsol on the mesh": 16.9}, "η_in_HSE06": 0.57, "notes_on_the_results": {"caution": ["Between the one k-point and the mesh, PBEsol differs by over a third in this shell's quadrupole coupling, so every method is rough there."]}}, {"nucleus": "⁷⁵As", "count": 3, "caution": "Some of these results are doubtful; see the notes after them.", "place_Å": "1.41 1.29 1.41", "from_the_nearest_atom_with_the_most_spin_Å": 2.37, "neighbours": "1 Rh at 2.37 Å and 3 Ga at 2.47 to 2.51 Å", "spin_on_each_atom": {"HSE06": 0.024, "DD-PBE0": 0.029, "r²SCAN": 0.025, "PBEsol": 0.032, "PBEsol on the mesh": 0.05}, "spin_in_its_sphere_in_HSE06": {"p": 0.003, "d": 0.003}, "isotropic_a_MHz": {"HSE06": 13.3, "DD-PBE0": 12.1, "r²SCAN": 17.7, "PBEsol": 12.6, "PBEsol on the mesh": 55.1}, "axial_b_MHz": {"HSE06": 10.1, "DD-PBE0": 9.56, "r²SCAN": 9.3, "PBEsol": 8.98, "PBEsol on the mesh": 9.8}, "principal_values_in_HSE06_MHz": [33.4, 8.42, -2.06], "axis_of_b_in_HSE06": "0.69 -0.19 0.69", "quadrupole_coupling_eQVzz/h_MHz": {"HSE06": 68.7, "DD-PBE0": 52.7, "r²SCAN": 52.5, "PBEsol": 38.9, "PBEsol on the mesh": 27.6}, "η_in_HSE06": 0.27, "notes_on_the_results": {"caution": ["Between the one k-point and the mesh, PBEsol differs by over a third in this shell's largest hyperfine coupling, so every method is rough there."]}}, {"nucleus": "⁶⁹Ga", "count": 3, "caution": "Some of these results are doubtful; see the notes after them.", "place_Å": "-5.65 5.65 0.02", "from_the_nearest_atom_with_the_most_spin_Å": 7.99, "neighbours": "4 As at 2.45 to 2.46 Å", "spin_on_each_atom": {"HSE06": 0.006, "DD-PBE0": 0.006, "r²SCAN": 0.006, "PBEsol": 0.007, "PBEsol on the mesh": 0.004}, "spin_in_its_sphere_in_HSE06": {"s": 0.001, "p": 0.003}, "isotropic_a_MHz": {"HSE06": 21.8, "DD-PBE0": 26.1, "r²SCAN": 26.1, "PBEsol": 31.2, "PBEsol on the mesh": 19.7}, "axial_b_MHz": {"HSE06": 1.4, "DD-PBE0": 1.5, "r²SCAN": 1.57, "PBEsol": 1.55, "PBEsol on the mesh": 0.94}, "principal_values_in_HSE06_MHz": [24.6, 20.5, 20.2], "axis_of_b_in_HSE06": "-0.45 0.45 0.78", "notes_on_the_results": {"caution": ["Between the one k-point and the mesh, PBEsol differs by over a third in this shell's largest hyperfine coupling, so every method is rough there."]}}, {"nucleus": "⁶⁹Ga", "count": 3, "caution": "Some of these results are doubtful; see the notes after them.", "place_Å": "5.70 -5.69 0.03", "from_the_nearest_atom_with_the_most_spin_Å": 8.05, "neighbours": "4 As at 2.45 to 2.46 Å", "spin_on_each_atom": {"HSE06": 0.004, "DD-PBE0": 0.005, "r²SCAN": 0.005, "PBEsol": 0.005, "PBEsol on the mesh": 0.004}, "spin_in_its_sphere_in_HSE06": {"s": 0.001, "p": 0.002}, "isotropic_a_MHz": {"HSE06": 21.4, "DD-PBE0": 26.2, "r²SCAN": 26.0, "PBEsol": 31.4, "PBEsol on the mesh": 19.0}, "axial_b_MHz": {"HSE06": 0.88, "DD-PBE0": 0.89, "r²SCAN": 1.04, "PBEsol": 0.88, "PBEsol on the mesh": 0.79}, "principal_values_in_HSE06_MHz": [23.2, 20.7, 20.4], "axis_of_b_in_HSE06": "0.39 -0.39 0.84", "notes_on_the_results": {"caution": ["Between the one k-point and the mesh, PBEsol differs by over a third in this shell's largest hyperfine coupling, so every method is rough there."]}}], "agreement_between_methods": {"about": "Each is against HSE06. The overlap is 1 − Σ|s − s′|/Σ(|s| + |s′|) over all atoms, and is 1 where their spins are the same. The counts and the mean are over the shells above that have a principal value of 5 MHz or more in HSE06, and the mean is of the changes' sizes, in the principal value whose axis lies nearest to that of HSE06's largest.", "DD-PBE0": {"overlap_of_the_atoms'_spins": 0.93, "shells_with_the_same_sign_of_a": "8 of 8", "same_strongest_shell": true, "mean_change_in_the_largest_principal_value_percent": 14}, "r²SCAN": {"overlap_of_the_atoms'_spins": 0.96, "shells_with_the_same_sign_of_a": "8 of 8", "same_strongest_shell": true, "mean_change_in_the_largest_principal_value_percent": 13}, "PBEsol": {"overlap_of_the_atoms'_spins": 0.87, "shells_with_the_same_sign_of_a": "8 of 8", "same_strongest_shell": true, "mean_change_in_the_largest_principal_value_percent": 28}}, "host_crystal": {"space_group": "F-43m", "primitive_cell_Å": ["2.8340 -2.8341 0.0000", "-2.8340 0.0000 -2.8340", "2.8340 2.8341 0.0000"], "supercell_matrix": [[3, 6, 3], [3, 0, 3], [3, 0, -3]], "nearest_image_Å": 17}, "run_times": ["a rough start in PBEsol or PBEsol+U, an HSE06 relaxation, and the couplings in HSE06 and then in the three other methods, and in PBEsol on a mesh, in VASP (216 atoms): 41,067 s on 32 vCPUs (AMD EPYC)."]}